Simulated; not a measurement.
{"formula": "Rb2TeS", "space_group": "Pnma", "property": "orbital make-up of the electronic states", "method": {"name": "r²SCAN+rVV10, with Löwdin's projections of the states", "program": "our DFT code", "known_error": "In our tests on 61 crystals, our DFT code and VASP agreed within 0.05 eV on a centre and 1 point on a share nine times in ten, but another choice of orbitals often changes a share by 10 to 60% of itself, and typically moves a centre by 0.1 eV, or by 0.3 for an early metal's d and 0.7 for a metal's p."}, "notes": ["Our DFT code projects the states on free atoms' orbitals, made orthogonal by Löwdin's method, and our own script averages over energy, so counts and shares are approximate.", "A shell's centre is the mean energy of the middle 80% of its filled states, over all its element's atoms, and its marks are the means around their 10% and 90% points. Its count includes its share of the bonds, so a formally empty shell has one too.", "Energies are from the valence-band top, and states are counted down to −17 eV. A shell may have gaps between its marks, so its centre is a mean and needn't be a level. Weight in a distant band can pull a mark far out, and the centre too.", "The shares of the highest filled and the lowest empty state are means over any states that are degenerate with them. Those within 0.3 eV can differ, since a flatter band nearby can outweigh that state.", "The rest of the states lies in shells that aren't named, such as most elements' outer s, or in no orbital, as between the atoms. Most metals' empty p shells aren't projected on, so their neighbours' counts and shares take in part of that weight.", "These states are calculated without spin–orbit coupling, which would split Rb 4p and Te 5p.", "The remaining notes are on the crystal's structure and ground state.", "The gap in r²SCAN+rVV10 is typically 20 to 30% too narrow, by our tests."], "values": {"filled_shells": {"Rb 4p": {"electrons_per_atom": 6.0, "centre_eV": -11.1, "lower_mark_eV": -11.4, "upper_mark_eV": -10.8}, "Te 5s": {"electrons_per_atom": 1.9, "centre_eV": -9.86, "lower_mark_eV": -12.6, "upper_mark_eV": -7.7}, "Te 5p": {"electrons_per_atom": 4.6, "centre_eV": -1.47, "lower_mark_eV": -4.1, "upper_mark_eV": -0.3}, "S 3p": {"electrons_per_atom": 5.0, "centre_eV": -1.83, "lower_mark_eV": -4.1, "upper_mark_eV": -0.3}}, "shares_within_0.3_eV_of_the_valence_band_top_percent": {"Te 5p": 54, "S 3p": 40, "Te 5s": 1, "the rest": 5}, "shares_within_0.3_eV_of_the_conduction_band_bottom_percent": {"Te 5p": 45, "S 3p": 26, "Te 5s": 2, "the rest": 26}, "shares_of_the_highest_filled_state_percent": {"S 3p": 49, "Te 5p": 45, "the rest": 6}, "shares_of_the_lowest_empty_state_percent": {"Te 5p": 39, "S 3p": 19, "Te 5s": 3, "the rest": 39}}, "structure": {"cell": {"a": 9.154, "b": 9.547, "c": 6.529}, "sites": [["Rb", "8d", 0.1201, 0.0524, 0.2314], ["Te", "4c", 0.1336, 0.25, 0.7222], ["S", "4c", 0.3595, 0.25, 0.49]], "relaxed_in": "r²SCAN+rVV10", "starting_structure": "a calculated one from the Alexandria database"}, "ground_state": {"method": "r²SCAN+rVV10", "program": "our DFT code", "energy_above_hull_meV_per_atom": 2, "magnetic_order": "none"}, "notes_on_the_results": {"notes": ["The highest energy at which Rb 4p holds most of the states is −10.71 eV, and the next band begins 0.90 eV above that."]}, "run_times": {"this_property": ["Our DFT code, r²SCAN+rVV10 single point with density of states (16 atoms, 36 k-points, 324-point k-mesh for the density of states): 30 s on 16 vCPUs (AMD EPYC)."]}}